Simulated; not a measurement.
{"formula": "Ca4Cu4Si3", "space_group": "Cmcm", "property": "relaxed structure and formation energy", "method": {"name": "r²SCAN", "program": "dft", "known_error": "On alloys and other crystals with few anions or none in our tests, it missed measured formation enthalpies by 0.05 eV per atom and volumes by 1.5% on average. Its competing phases and elements may have used any of our builds. Put on one zero, their energies agreed within 0.13 meV per atom in nine of ten, but about one magnetic run in fifty ended in another state."}, "notes": ["A learned potential took the relaxation's first steps, and DFT finished it. No distortion of lower symmetry was looked for, except any that an order of spins or orbitals brings, so the crystal may be unstable against one.", "The hull is built from a list of measured and predicted phases of these elements, in the same method. Most of those were relaxed by a learned potential and then loosely by DFT, which in a few left the potential's cell as it was.", "In our tests the cohesive energies of 22 transition metals missed by 0.4 eV per atom on average, and a compound carries its elements' errors in proportion.", "The states at the Fermi level are averaged over about 0.1 eV.", "A label such as Ca1 counts that element's sites, in the structure's order.", "The formation energy is relative to fcc Ca, fcc Cu and diamond Si.", "Our list of phases has no other structure of this formula, so none was compared."], "values": {"formation_energy_eV_per_atom": -0.394, "energy_above_hull_meV_per_atom": 4, "cohesive_energy_eV_per_atom": 3.84, "band_gap_eV": 0.0, "states_at_fermi_level_per_eV_per_atom": 0.33, "unenhanced_sommerfeld_coefficient_mJ_per_K2_per_mol_of_atoms": 0.77, "density_g_per_cm3": 3.83, "volume_Å3_per_atom": 19.66, "magnetic_order": "none", "dimensions_of_bonding": 3, "is_polar": false, "nearest_neighbours_Å": {"Cu–Si": 2.41, "Ca–Cu": 2.85, "Ca–Si": 2.92}, "neighbours": {"Ca1": "8 Cu (2 at 2.85, 4 at 3.24 and 2 at 3.25 Å, the nearest two 180° apart), 6 Si (2 at 3.41 and 4 at 3.55 Å) and 4 Ca at 3.74 Å", "Ca2": "5 Si (2 at 2.92, 1 at 3.14 and 2 at 3.22 Å), 4 Cu at 3.10 Å and 6 Ca (2 at 3.54 and 4 at 3.61 Å)", "Ca3": "4 Cu (1 at 2.99, 1 at 3.01 and 2 at 3.02 Å), 5 Si (2 at 3.02, 1 at 3.10 and 2 at 3.39 Å) and 5 Ca (1 at 3.54, 2 at 3.61 and 2 at 3.74 Å)", "Cu1": "3 Si (1 at 2.45 and 2 at 2.46 Å), 1 Cu at 2.51 Å and 6 Ca at 3.01 to 3.25 Å", "Cu2": "3 Si (1 at 2.41 and 2 at 2.45 Å), 3 Cu (2 at 2.50 and 1 at 2.51 Å) and 4 Ca (1 at 2.85, 1 at 2.99 and 2 at 3.24 Å)", "Si1": "2 Cu at 2.45 Å (121° apart) and 7 Ca (2 at 2.92, 4 at 3.02 and 1 at 3.14 Å)", "Si2": "5 Cu (1 at 2.41, 2 at 2.45 and 2 at 2.46 Å) and 7 Ca at 3.10 to 3.55 Å [distorted icosahedron]"}, "lowest_mixture_of_other_formulas": [{"formula": "Ca3Cu2Si2", "space_group": "Pbcm", "share_of_atoms": 0.636, "formation_energy_eV_per_atom": -0.43, "structure_is_by_analogy": true}, {"formula": "CaCu2Si", "space_group": "P6_3/mmc", "share_of_atoms": 0.364, "formation_energy_eV_per_atom": -0.344, "structure_is_from": "Alexandria"}], "energy_above_that_mixture_meV_per_atom": 4}, "structure": {"cell": {"a": 4.216, "b": 10.304, "c": 19.915}, "sites": [["Ca", "4a", 0, 0, 0], ["Ca", "4c", 0, 0.2698, 0.25], ["Ca", "8f", 0, 0.4434, 0.6524], ["Cu", "8f", 0, 0.1518, 0.643], ["Cu", "8f", 0, 0.269, 0.5323], ["Si", "4c", 0, 0.9655, 0.25], ["Si", "8f", 0, 0.2825, 0.0887]], "relaxed_in": "r²SCAN", "before_relaxation": {"source": "a guess, made by putting other elements into another crystal's structure, and relaxing or resizing it with learned potentials", "space_group": "Cmcm", "cell": {"a": 4.206, "b": 10.367, "c": 19.847}, "sites": [["Ca", "4a", 0, 0, 0], ["Ca", "4c", 0, 0.2659, 0.25], ["Ca", "8f", 0, 0.4452, 0.6522], ["Cu", "8f", 0, 0.1544, 0.6434], ["Cu", "8f", 0, 0.271, 0.5329], ["Si", "4c", 0, 0.9619, 0.25], ["Si", "8f", 0, 0.2808, 0.0874]]}}, "notes_on_the_results": {"notes": ["The relaxed crystal is itself among the listed phases, one built by analogy with a form of Ca₄Ni₄Ge₃.", "No lower state came from starting with parallel spins."]}, "run_times": {"relaxation_and_ground_state": ["The learned potential PET-MAD, first guess at the structure, which DFT may not use (22 atoms): 13 s on 4 vCPUs (AMD EPYC).", "r²SCAN single point, 2 runs (22 atoms): 26 s (80 k-points, light settings) and 32 s (24 k-points, spin-polarised) on 4 vCPUs (Intel Xeon).", "r²SCAN single point, 3 runs (22 atoms): from 14 s (80 k-points, spin-polarised, light settings) to 22 s (216 k-points) on 16 vCPUs (AMD EPYC), summing to 54 s.", "r²SCAN relaxation (22 atoms, 120 k-points, 5 steps): 14 s on 16 vCPUs (AMD EPYC).", "r²SCAN single point with band energies (22 atoms, 96 k-points, bands at 130 k-points): 34 s on 16 vCPUs (AMD EPYC).", "Together these used 32 vCPU-minutes."]}}